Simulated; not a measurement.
{"formula": "SrTe", "space_group": "P6_3/mmc", "property": "band gap", "method": {"name": "HSE06, without phonons or spin–orbit coupling, but for the values that name the coupling", "program": "dft", "known_error": "In our tests on 150 semiconductors to which it gave 1 to 4 eV, HSE06 missed the measured gap by 0.3 eV on average, and was up to about 1 eV too narrow in ionic ones."}, "notes": ["The change that spin–orbit coupling makes to the gap is from HSE06 made self-consistent with it.", "In our tests on 16 gaps under 4 eV, HSE06 with the coupling was 0.2 eV narrower than measured on average, and it can be 1 eV narrower in an ionic crystal."], "values": {"band_gap_eV": 2.6, "gap_type": "indirect", "valence_top_at": "Γ", "conduction_bottom_at": "M", "least_direct_gap_eV": 2.88, "least_direct_gap_at": "Γ", "band_gap_with_spin_orbit_eV": 2.3, "least_direct_gap_with_spin_orbit_eV": 2.57}, "measured": ["Measured on SrTe (Fm-3m): smallest direct gap 3.6 eV (optical spectroscopy)."], "structure": {"cell": {"a": 4.632, "c": 8.071}, "sites": [["Sr", "2a", 0, 0, 0], ["Te", "2c", "1/3", "2/3", 0.25]], "relaxed_in": "r²SCAN+rVV10", "starting_structure": "a calculated one from the Alexandria database"}, "ground_state": {"method": "r²SCAN+rVV10", "program": "dft", "energy_above_hull_meV_per_atom": 66, "band_gap_eV": 2.23, "band_gap_with_spin_orbit_eV": 1.95, "magnetic_order": "none"}, "notes_on_the_results": {"notes": ["The remaining notes are on the crystal's structure and ground state.", "The crystal lies 66 meV per atom above another structure of this formula, one from the Materials Project in space group Fm-3m."]}, "run_times": {"this_property": ["HSE06 single point with band energies (4 atoms, 75 k-points, bands at 1 k-point): 5 s on 16 vCPUs (Intel Xeon).", "HSE06 single point (4 atoms, 32 k-points): 5 s on 16 vCPUs (Intel Xeon).", "HSE06+SOC single point (4 atoms, 32 k-points): 16 s on 16 vCPUs (Intel Xeon).", "Together these used 6.9 vCPU-minutes."]}}